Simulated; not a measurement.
{"formula": "RbTl2TiI6", "space_group": "P1", "property": "magnetic ground state among collinear orders", "method": {"name": "r²SCAN+U+rVV10 (U = 1.4 eV on Ti)", "program": "dft", "known_error": "On oxides and halides with a U in our tests, it told rightly whether a magnet has a net moment or is an antiferromagnet in 158 of 184, missed measured ordered moments by 0.3 μB on average, and gave an order to 10 of 11 that really have none. Its competing phases and elements may have used any of our builds. Put on one zero, their energies agreed within 0.13 meV per atom in nine of ten, but about one magnetic run in fifty ended in another state."}, "notes": ["The moments are spins alone, and a site's is that within a sphere whose radius is about 0.4 of its atom's shortest bond.", "The values with spin–orbit coupling rest on a further run, with no atom moved and the spins started along c. All the others leave it out.", "In our tests on five chlorides and bromides, the gap in r²SCAN with a U was up to 1.5 eV too narrow.", "A U can give moments to a compound with one d electron that really has none, as it does the metal SrVO₃, and VO₂, whose ions really pair.", "With a U, an order of the d orbitals can distort a crystal far more than it really does."], "caution": "Some of these results are doubtful; see the notes after them.", "structure": {"cell": {"a": 8.455, "b": 8.48, "c": 8.514, "alpha": 60.34, "beta": 60.54, "gamma": 60.29}, "sites": [["Rb", "1a", 0, 0, 0], ["Tl", "1a", 0.28, 0.2807, 0.2781], ["Tl", "1a", 0.8006, 0.7991, 0.8039], ["Ti", "1a", 0.4878, 0.4903, 0.4901], ["I", "1a", 0.14, 0.6777, 0.4041], ["I", "1a", 0.2752, 0.6009, 0.8239], ["I", "1a", 0.4004, 0.1438, 0.6775], ["I", "1a", 0.6018, 0.8198, 0.2806], ["I", "1a", 0.6775, 0.4008, 0.1439], ["I", "1a", 0.8218, 0.277, 0.6014]], "relaxed_in": "r²SCAN+U+rVV10 (U = 1.4 eV on Ti)", "starting_structure": "a calculated one from the Alexandria database"}, "values": {"magnetic_order": "ferromagnetic", "kind_of_order_is_decided_in_this_method": false, "net_moment_μB_per_formula_unit": 1.0, "magnetisation_T": 0.027, "site_moments_μB": {"Ti": 0.97}, "with_spin_orbit": {"sizes_of_spin_moments_μB": {"Ti": 0.97}, "net_spin_moment_μB_per_formula_unit": 1.0}, "without_it_on_the_same_k_points": {"sizes_of_spin_moments_μB": {"Ti": 0.97}, "net_spin_moment_μB_per_formula_unit": 1.0}, "list_of_orders": [{"order": "parallel spins", "energy_meV_per_magnetic_atom": 0}, {"order": "spins opposed in all of the Ti–Ti pairs at 8.46 Å, none at 8.48 Å and none at 8.51 Å", "energy_meV_per_magnetic_atom": 0.1}, {"order": "spins opposed in none of the Ti–Ti pairs at 8.46 Å, none at 8.48 Å and all at 8.51 Å", "energy_meV_per_magnetic_atom": 0.2}, {"order": "spins opposed in all of the Ti–Ti pairs at 8.46 Å, none at 8.48 Å and all at 8.51 Å", "energy_meV_per_magnetic_atom": 0.2}]}, "ground_state": {"method": "r²SCAN+U+rVV10", "program": "dft", "energy_above_hull_meV_per_atom": 59}, "notes_on_the_results": {"notes": ["By their coarse meshes of k-points, the list's energies can be several meV off.", "The crystal's structure is within 0.1 Å of space group R3.", "The crystal's relaxation began in space group R3 with 10 atoms in the primitive cell, and didn't keep that symmetry.", "The magnetic order is undecided, since the lowest states are too close to rank with confidence. One of them has opposed spins and no net moment, and the values are for another. The spins lie 8.5 Å or more apart and hardly couple, so they would be paramagnetic at all but the lowest temperatures.", "This is the lowest state found from nine collinear starts. The list's distances and energies, per Ti, are from rougher runs with fewer k-points, on the structure relaxed from parallel spins. With the full k-points, and relaxed only where that promised a gain, the best other state lies 0.1 meV per Ti higher. The gap depends on the order: in r²SCAN+U+rVV10 and on the same k-points, another state, with opposed spins and no net moment, has a gap that is 0.13 eV wider. The list leaves out further states, from +0.2 up.", "The electrons with a U may settle in several states, and this is the lowest that a search found in this cell. The orbitals with a U have less symmetry than the starting structure, and the atoms were free to follow. A run that starts from free atoms' orbitals, with high parallel spins, ends instead in a metal. That lies 40 meV per atom above the lowest state that a search of the orbitals finds, with both on a starting guess that a learned potential had relaxed and DFT hadn't."]}}